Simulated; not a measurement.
{"formula": "NaAg2CrBr6", "space_group": "R3", "property": "magnetic ground state among collinear orders", "method": {"name": "r²SCAN+U+rVV10 (U = 1 eV on Cr)", "program": "dft", "known_error": "On oxides and halides with a U in our tests, it told rightly whether a magnet has a net moment or is an antiferromagnet in 158 of 184, missed measured ordered moments by 0.3 μB on average, and gave an order to 10 of 11 that really have none. Its competing phases and elements may have used any of our builds. Put on one zero, their energies agreed within 0.13 meV per atom in nine of ten, but about one magnetic run in fifty ended in another state."}, "notes": ["The moments are spins alone, and a site's is that within a sphere whose radius is about 0.4 of its atom's shortest bond.", "A label such as Br2 counts that element's sites, in the structure's order.", "In our tests on five chlorides and bromides, the gap in r²SCAN with a U was up to 1.5 eV too narrow."], "caution": "Some of these results are doubtful; see the notes after them.", "values": {"magnetic_order": "ferromagnetic", "kind_of_order_is_decided_in_this_method": true, "net_moment_μB_per_formula_unit": 3.0, "magnetisation_T": 0.13, "site_moments_μB": {"Cr": 2.93, "Br2": -0.03}, "list_of_orders": [{"order": "parallel spins", "energy_meV_per_magnetic_atom": 0}, {"order": "spins opposed in 1/3 of the Cr–Cr pairs at 6.98 Å and 1/3 at 7.36 Å", "energy_meV_per_magnetic_atom": 1.0}, {"order": "spins opposed in 2/3 of the Cr–Cr pairs at 6.98 Å and 1/3 at 7.36 Å", "energy_meV_per_magnetic_atom": 1.4}, {"order": "spins opposed in 2/3 of the Cr–Cr pairs at 6.98 Å and 2/3 at 7.36 Å", "energy_meV_per_magnetic_atom": 1.8}]}, "structure": {"cell": {"a": 6.98, "c": 18.47}, "sites": [["Na", "3a", 0, 0, 0], ["Ag", "3a", 0, 0, 0.1949], ["Ag", "3a", 0, 0, 0.711], ["Cr", "3a", 0, 0, 0.5073], ["Br", "9b", 0.0454, 0.3576, 0.096], ["Br", "9b", 0.0391, 0.6604, 0.2548]], "relaxed_in": "r²SCAN+U+rVV10 (U = 1 eV on Cr)", "starting_structure": "a calculated one from the Alexandria database"}, "ground_state": {"method": "r²SCAN+U+rVV10", "program": "dft", "energy_above_hull_meV_per_atom": 48}, "notes_on_the_results": {"notes": ["By their coarse meshes of k-points, the list's energies can be several meV off.", "This is the lowest state found from six collinear starts. The list's distances and energies, per Cr, are from rougher runs with fewer k-points, on the structure relaxed from parallel spins. With the full k-points, and relaxed only where that promised a gain, the best other state of short period (spins opposed in 2/3 of the pairs at 6.98 Å and 1/3 at 7.36 Å) lies 1.2 meV per Cr higher. An order that turns over less often, as with two layers up and two down, or unevenly, as with one spin in four, lies closer to parallel spins, at +0.9 meV per Cr with the full k-points, but isn't counted as the best other state. The list leaves out further states, from +2.8 up."]}}